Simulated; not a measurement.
{"step": "Rh(CH2CHCH2)* + H* → Rh* + CH3CHCH2*", "face": "Rh(211)", "about": "Part of a network of reactions for the thermal atomic layer deposition of Rh on itself. The slab was cut from the crystal at rev-vdW-DF2's lattice (a = 3.811 Å), and is 8.4 Å thick, with its lowest 50% of atoms held. It has (111) terraces three atoms wide, between (100) steps. In rev-vdW-DF2's tests of this slab with Cl, CO and an adatom, a finer k-mesh than the energies' moved an energy of adsorption by up to 0.02 eV (1.3%), a wider cell (where the site was the same) by 0.006 eV (0.4%), and more held layers by 0.03 eV (1.7%), where the percentages are of those energies' mean size. The clean slab has no moment in rev-vdW-DF2, but r²SCAN+rVV10 has a magnetic state that is 2 meV an atom lower, which isn't used.", "method": "Plane-wave PAW DFT in our DFT code. rev-vdW-DF2 made the structures and vibrations, from starts that learned potentials proposed, and r²SCAN+rVV10, optB88-vdW and RPBE are single points on those structures. optB88-vdW is close kin to rev-vdW-DF2, so their agreement shows little, and RPBE has no dispersion, so it binds large fragments too weakly. A star marks what is adsorbed. Each fragment is alone in its cell on a clean face, where a film that grows is crowded and rough. Energies are electronic, with no zero-point energy unless they say so. The slab is Rh72, with its lowest 36 atoms held, in a cell of 1.07 nm² by 25 Å, with a dipole correction. Its k-mesh is 2×2 shifted for structures and 3×3 for energies, which are extrapolated from a Gaussian smearing of 0.2 eV. Each energy had a search for lower electronic states. rev-vdW-DF2's also tested for a magnet, and the other methods have spin only where it found one. Wavenumbers are with the slab held still, so by the reduced mass the stretch of a bond to one of its atoms is too low, by up to about half where that atom is much the lighter. Reactants and products are each at their lowest found, and apart, from runs that aren't among those timed here. Atoms count as bonded within 1.22 times the sum of their covalent radii plus 0.1 Å, and hollows of different stacking aren't told apart.", "search": "The learned potential PET-MAD began 32 scans, and refined the lowest, which it also tried at 24 other places. Another learned potential climbed from 32 copies of the lowest tops. DFT tried 2 of the lowest paths, and a lower one may exist. Moves between sites and conformers are taken to be faster than the step. One calculator jumped between all these structures, which is the likely cause of any warning on its trajectory's energy.", "known_errors": ["Against 15 barriers of small molecules on Ru, Rh, Ir and NiAl, derived from measurements (three are those of functionals that match molecular beams, one of them RPBE), the mean absolute error was 0.41 eV (46% of the mean size) in rev-vdW-DF2, 0.50 (55%) in r²SCAN+rVV10, 0.35 (39%) in optB88-vdW and 0.16 (18%) in RPBE. On average rev-vdW-DF2 put the 7 from the gas 0.56 eV (77%) too low, the 5 splittings on the surface 0.29 eV (31%) too low and the 3 recombinations 0.28 eV (22%) too high. In rev-vdW-DF2, 29 differences between them of over 0.2 eV (0.87 on average) were 58% off, and 86% had the right sign. So rev-vdW-DF2 missed our pass mark (0.2 eV and 25%, with differences under 50% off and 85% right in sign). RPBE met it. Trends between faces are barely tested. No measured case had a halogen, a precursor or a large ligand, or was on Mo or a silicide.", "In all 26 whole reactions that were checked against tabulated enthalpies (of metal halides, carbonyls and RuO₄), all four methods put the way from the gaseous precursor to the film too far uphill, by a mean 1.6 to 1.9 eV a molecule (47% to 57% of the mean size). Their spread doesn't show this error, and how it's shared among the steps is unknown.", "A random 162 steps were searched again on PET-MAD alone, about three times as hard and from another seed. In rev-vdW-DF2 its top was over 0.1 eV lower (about 14% of a typical barrier) in 24, and that much higher in 11. Only 10 of the lower ones were converged saddles that lead to the products, and those were at most 0.5 eV lower.", "As a test of the program alone, VASP made r²SCAN+rVV10 single points on the same structures for 1099 steps of smaller fragments without spin. Its barriers differed from our DFT code's by a mean 0.004 eV (0.6% of their mean size), and by at most 0.03."], "outcome": "The top is a saddle that was converged on DFT's forces, with a negative curvature along its mode. DFT relaxations from its two sides gave the structures before and after it. Those could stop at 0.05 eV/Å, so either may be a shelf and no true minimum.", "top_above_the_reactants_eV": {"rev-vdW-DF2": 0.65, "r²SCAN+rVV10": 0.73, "optB88-vdW": 0.64, "RPBE": 0.55, "range": "0.18 eV, 28% of their mean size (0.09 eV without RPBE)"}, "reaction_energy_eV": {"rev-vdW-DF2": 0.33, "r²SCAN+rVV10": 0.43, "optB88-vdW": 0.26, "RPBE": 0.14, "range": "0.29 eV, 100% of their mean size (0.17 eV without RPBE)", "signs": "agree"}, "rates": {"about": "By transition-state theory, at kT/h over the highest in free energy of the top and the two sides, with no tunnelling, diffusion or count of equivalent paths. Where two fragments meet, a constant is per site, and is to be multiplied by both coverages. The adsorbate's atoms vibrate harmonically on a rigid slab, with imaginary modes and those under 50 cm⁻¹ raised to that, which understates the entropy of what is loosely bound.", "°C": [200, 300, 400], "forward": {"rev-vdW-DF2_zero_point_change_to_the_top_eV": 0.01, "rev-vdW-DF2_prefactor_over_the_top_at_300_°C_per_s": "6.6e+12", "log10_rate_constant_per_s": {"rev-vdW-DF2": [5.7, 7.0, 7.8], "r²SCAN+rVV10": [4.8, 6.3, 7.3], "optB88-vdW": [5.8, 7.1, 7.9], "RPBE": [6.8, 7.8, 8.6], "range": [2.0, 1.5, 1.3], "range_without_RPBE": [1.0, 0.8, 0.6]}}, "backward": {"rev-vdW-DF2_zero_point_change_to_the_top_eV": -0.12, "rev-vdW-DF2_prefactor_over_the_top_at_300_°C_per_s": "3.7e+12", "log10_rate_constant_per_s": {"rev-vdW-DF2": [10.4, 10.8, 11.1], "r²SCAN+rVV10": [10.6, 11.0, 11.2], "optB88-vdW": [9.8, 10.3, 10.7], "RPBE": [9.5, 10.0, 10.4], "range": [1.1, 1.0, 0.8], "range_without_RPBE": [0.8, 0.7, 0.5]}}}, "in_rev-vdW-DF2": {"apart": {"Rh(CH2CHCH2)*": "Rh to 5 Rh; C to 1 Rh (×2); C to 2 Rh", "H*": "H to 2 Rh", "Rh*": "Rh to 5 Rh", "CH3CHCH2*": "C to 2 Rh; C to 1 Rh"}, "along_the_path": {"before": {"eV_against_the_top_on_the_structures_mesh": -0.48, "parting_Rh1–C7_Å": 2.28, "forming_C2–H10_Å": 2.4, "bonded": "Rh to 5 Rh; C to 1 Rh (×3); H to 2 Rh"}, "top": {"eV_against_the_top_on_the_structures_mesh": 0.0, "parting_Rh1–C7_Å": 3.08, "forming_C2–H10_Å": 1.4, "bonded": "Rh to 5 Rh; C to 1 Rh (×3); H to 1 Rh"}, "after": {"eV_against_the_top_on_the_structures_mesh": -0.02, "parting_Rh1–C7_Å": 3.08, "forming_C2–H10_Å": 1.2, "bonded": "Rh to 5 Rh; C to 1 Rh (×3); H to 1 Rh"}}, "at_the_top": {"bonds_to_the_slab_Å": {"Rh1–Rh(s)": [2.52, 2.54, 2.6, 2.63, 2.65], "C2–Rh(s)": [2.24], "C5–Rh(s)": [2.18], "C7–Rh(s)": [2.11], "H10–Rh(s)": [1.74]}, "own_bonds_Å": {"C2–C5": 1.46, "C5–C7": 1.45, "C2–H10": 1.4}, "bader_charge_e": -0.07, "bader_charges_e": {"Rh1": -0.01, "C2": -0.08, "C5": -0.07, "C7": -0.11}, "work_function_eV": {"clean": 5.15, "with_it": 4.39}, "d_band_centre_of_the_bonded_atoms_when_clean_eV": -1.73, "largest_move_of_a_slab_atom_Å": 0.13, "wavenumbers_cm-1": "557i 51 101 114 117 130 176 339 388 421 436 564 651 864 874 943 947 1060 1107 1170 1186 1347 1403 1419 1537 2910 2990 3020 3038 3067", "structure_Å": "Rh1 0.00 0.00 0.72; C2 -4.41 1.55 2.27; H3 -3.58 2.24 2.46; H4 -5.28 1.75 2.91; C5 -4.06 0.15 2.11; H6 -4.86 -0.58 2.33; C7 -2.70 -0.36 2.14; H8 -1.95 0.37 2.49; H9 -2.58 -1.34 2.62; H10 -5.04 2.19 1.20; Rh(s) -1.04 0.96 -1.39; Rh(s) 1.11 -0.78 -1.41; Rh(s) 1.40 1.78 -0.66; Rh(s) -2.43 -0.80 0.10; Rh(s) -0.31 -2.48 0.02; Rh(s) -4.50 0.92 0.13"}}, "run_times": ["a search for a fragment's poses with the learned potential PET-MAD (81 atoms): 328 s on 16 vCPUs (AMD EPYC).", "a search for a step's saddles with the learned potential PET-MAD (82 atoms): 2,232 s on 16 vCPUs (AMD EPYC).", "rev-vdW-DF2 search for a saddle and its ends in our DFT code, with the learned potential PET-MAD choosing the steps (82 atoms): 699 s on 16 vCPUs (AMD EPYC).", "rev-vdW-DF2 relaxation of a slab in our DFT code (72 atoms): 34 s on 16 vCPUs (AMD EPYC).", "rev-vdW-DF2 single point on a slab in our DFT code, with a search for lower electronic states, 3 runs (72 to 82 atoms): 25 to 363 s each on 16 vCPUs (AMD EPYC).", "r²SCAN+rVV10 single point on a slab in our DFT code, with a search for lower electronic states, 2 runs (72 to 82 atoms): 122 to 174 s each on 16 vCPUs (AMD EPYC).", "optB88-vdW single point on a slab in our DFT code, with a search for lower electronic states, 2 runs (72 to 82 atoms): 38 to 73 s each on 16 vCPUs (AMD EPYC).", "RPBE single point on a slab in our DFT code, with a search for lower electronic states, 2 runs (72 to 82 atoms): 29 to 173 s each on 16 vCPUs (AMD EPYC, Intel Xeon).", "searches for saddles and their ends with a learned potential, and not DFT (82 atoms): 23 s on one shared H100.", "rev-vdW-DF2 force constants of an adsorbate by finite differences in our DFT code, 2 runs (82 atoms): 528 to 1,102 s each on 16 vCPUs (AMD EPYC, Intel Xeon)."]}